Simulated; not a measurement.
{"formula": "Pd3Ga7", "space_group": "Im-3m", "property": "phonon-limited electrical resistivity", "method": {"name": "Harmonic phonons and their coupling to the electrons by linear response in r²SCAN, without spin–orbit coupling, and then the Boltzmann equation, whose result our own script scales to the converged plasma energy", "program": "dft", "known_error": "In our tests it gave 0.35 to 1.6 times the measured resistivities of 37 compounds, and typically 0.85 times."}, "notes": ["The mesh of phonons stands for a supercell 15 Å wide. The electrons' smearing of 0.4 eV, with which the phonons were calculated, can hide a weak charge-density wave. For the sums over the Fermi surface, the phonons and their coupling were interpolated onto a much denser mesh.", "The wire is a square one along an edge of the cubic cell, whose walls scatter every electron diffusely. Wires in other directions may differ: in our two tests on cubic metals, they gave up to 7% more in NiAl, and about twice as much in ReO₃.", "In our tests on 20 superconductors, λ in r²SCAN was typically 1.5 times the value inferred from experiment."], "values": {"resistivity_300K_microohm_cm": 18, "resistivity_rise_300K_percent_per_K": 0.35, "resistivity_77K_microohm_cm": 3.5, "resistivity_of_8nm_wire_along_best_of_three_axes_300K_microohm_cm": 42, "current_weighted_mean_free_path_300K_nm": 11, "drude_lifetime_300K_fs": 10, "electronic_thermal_conductivity_by_wiedemann_franz_300K_W_per_m_K": 42, "plasma_energy_eV": 5.2, "root_mean_square_fermi_speed_1e6_m_per_s": 0.94, "states_of_both_spins_at_fermi_level_per_eV_per_atom": 0.2, "electron_phonon_coupling_lambda": 0.39, "transport_electron_phonon_coupling": 0.39, "phonon_energy_below_which_half_of_the_transport_coupling_lies_meV": 10, "phonon_energy_below_which_half_of_the_resistivity_at_77K_lies_meV": 9.2}, "structure": {"cell": {"a": 8.78}, "sites": [["Pd", "12e", 0.3437, 0, 0], ["Ga", "12d", 0.25, 0, 0.5], ["Ga", "16f", 0.1638, 0.1638, 0.1638]], "relaxed_in": "r²SCAN", "starting_structure": "a calculated one from the Materials Project"}, "ground_state": {"method": "r²SCAN", "program": "dft", "energy_above_hull_meV_per_atom": 0, "magnetic_order": "none"}, "notes_on_the_results": {"notes": ["In μΩ cm, the resistivity is 1207 times the transport coupling, λ_tr, over the square of the plasma energy in eV, times 0.98 for how fully 300 K excites the phonons, and times 1.03 for the rest: the current favours the states that scatter least, and the bands change within kT of the Fermi level. The rise with temperature and the value at 77 K are by Ziman's formula, which at 77 K lay 10 to 80% above the full Boltzmann equation in our tests.", "The mean free path isn't scaled to the converged plasma energy, and its convergence with the mesh for the Fermi surface wasn't checked. With an eighth of the points on the mesh for the Fermi surface, the resistivity comes out 5% lower, and the wire's differs by 11%. That is usually mostly the coarser mesh's own error, and no error bar. The full mesh's density of states is within 3% of the converged one. The phonons' own mesh wasn't refined."]}, "run_times": {"this_property": ["r²SCAN single point, 2 runs (20 atoms): 7 s (3×3×3 k-mesh) and 27 s (7×7×7 k-mesh) on 4 vCPUs (AMD EPYC).", "r²SCAN relaxation (20 atoms, 5×5×5 k-mesh, 2 steps): 9 s on 16 vCPUs (AMD EPYC).", "r²SCAN DFPT electron–phonon coupling with its ground state, Boltzmann resistivity and Eliashberg equations (20 atoms, 4×4×4 k-mesh, 2×2×2 q-mesh, 12×12×12 fine k- and q-mesh): 1.8 h on 60 vCPUs (Intel Xeon).", "Together these used 109 vCPU-hours."]}}